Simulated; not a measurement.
{"formula": "CsKPuBr6", "space_group": "Cc", "property": "Bader charges", "method": {"name": "r²SCAN+U (U = 1 eV on Pu), with Bader's analysis of the density", "program": "our DFT code", "known_error": "In our tests on over 100 crystals, our DFT code's and VASP's mean charges of an element differed by 0.01 e in the median, and by about 0.3 e at most, in perchlorates, where our DFT code's match a calculation with all the electrons."}, "notes": ["A Bader charge is not an oxidation state: in a salt it's usually smaller, and in an alloy it also counts how the atoms share the space.", "Our own script averages the atoms' charges, and gives any maximum of the density on a bond between two like atoms of a non-metal or metalloid to those atoms.", "The values leave out spin–orbit coupling.", "The remaining notes are on the crystal's structure and ground state.", "An order of f orbitals can distort a crystal far more here than it really does.", "With spin–orbit coupling a gap in r²SCAN+U is usually too narrow, so it needn't be nearer the real one than the gap without.", "r²SCAN+U can choose the wrong magnetic order, or give one to a crystal that really has none."], "caution": "The crystal's structure or ground state is in some doubt; see the notes after the results.", "values": {"mean_charges_e": {"Cs": 0.87, "K": 0.89, "Pu": 2.1, "Br": -0.64}, "mean_basin_volumes_Å3": {"Cs": 39.4, "K": 25.2, "Pu": 19.1, "Br": 42.0}}, "structure": {"cell": {"a": 7.795, "b": 13.727, "c": 12.638, "beta": 90.15}, "sites": [["Cs", "4a", 0, 0.0032, 0], ["K", "4a", 0.005, 0.3289, 0.2794], ["Pu", "4a", 0.0026, 0.3376, 0.8654], ["Br", "4a", 0.0585, 0.1676, 0.7527], ["Br", "4a", 0.219, 0.1076, 0.2473], ["Br", "4a", 0.2213, 0.4513, 0.7452], ["Br", "4a", 0.2676, 0.2722, 0.9926], ["Br", "4a", 0.2795, 0.2622, 0.4958], ["Br", "4a", 0.4667, 0.0047, 0.9849]], "relaxed_in": "r²SCAN+U (U = 1 eV on Pu)", "starting_structure": "a calculated one from the Alexandria database"}, "ground_state": {"method": "r²SCAN+U", "program": "our DFT code", "energy_above_hull_meV_per_atom": 18, "magnetic_order": "ferromagnetic", "kind_of_order_is_decided_in_this_method": false}, "notes_on_the_results": {"notes": ["The remaining notes are on the crystal's structure and ground state.", "The crystal's relaxation moved far from the starting structure.", "The crystal's relaxation began in space group P-31c with 18 atoms in the primitive cell, and didn't keep that symmetry.", "The ground state's moments on plutonium are the spins alone, without the orbital moments that spin–orbit coupling brings. The real moments on plutonium, and their order, may be quite different, or they may vanish.", "The magnetic order is undecided, since the lowest states are too close to rank with confidence. The spins lie 7.7 Å or more apart and hardly couple, so they would be paramagnetic at all but the lowest temperatures."]}, "run_times": {"this_property": ["Our DFT code, r²SCAN+U single point with Bader charges (18 atoms, 108 k-points, spin-polarised): 2.5 min on 16 vCPUs (Intel Xeon)."]}}